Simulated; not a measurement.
{"formula": "MgCoSnF6", "space_group": "P312", "property": "effective masses", "method": {"name": "r²SCAN+U without spin–orbit coupling or phonons, as the bare bands' conductivity masses, averaged over each edge's carriers at 300 K", "program": "The DFT code and BoltzTraP2 26.3.1"}, "notes": ["A carrier's mass is the harmonic mean over directions.", "The distance to the next band is the least at one k-point, among the states within 0.1 eV of the edge.", "The masses are averaged over magnetic domains.", "The moments are held in their order, which a real crystal may have lost at 300 K. Another order, even of nearly the same energy, can halve or double a heavy mass.", "Values are capped at 50 mₑ. A heavier mass is only rough, and the interpolation's noise can make it far too light.", "These masses can depend strongly on the U, and with the same U two codes differed by a quarter in one of our tests. Real carriers in such a crystal may hop as small polarons, which are left out.", "The remaining notes are on the crystal's structure and ground state.", "In our tests on five chlorides and bromides, the gap in r²SCAN with a U was up to 1.5 eV too narrow. We have tested no fluoride, whose gap may be several eV too narrow.", "r²SCAN+U can choose the wrong magnetic order, or give one to a crystal that really has none."], "caution": "Some of these results are doubtful; see the notes after them.", "values": {"electron_mass_mₑ": "over 50", "electron_masses_by_direction_mₑ": {"in the ab plane": "over 50", "along c": "over 50"}, "electron_density_of_states_mass_mₑ": 38, "effective_density_of_conduction_states_at_300_K_per_cm3": 5.9e+21, "distance_to_the_next_conduction_band_of_its_spin_eV": 0.62, "hole_mass_mₑ": 1.9, "hole_masses_by_direction_mₑ": {"in the ab plane": 2.0, "along c": 1.8}, "hole_density_of_states_mass_mₑ": 2.8, "effective_density_of_valence_states_at_300_K_per_cm3": 1.2e+20, "distance_to_the_next_valence_band_of_its_spin_eV": 0.19}, "structure": {"cell": {"a": 5.324, "c": 5.084}, "sites": [["Mg", "1a", 0, 0, 0], ["Co", "1c", "1/3", "2/3", 0], ["Sn", "1f", "2/3", "1/3", 0.5], ["F", "6l", 0.0241, 0.3256, 0.7878]], "relaxed_in": "r²SCAN+U (U = 2.3 eV on Co)", "starting_structure": "a calculated one from the Alexandria database"}, "ground_state": {"method": "r²SCAN+U", "program": "dft", "energy_above_hull_meV_per_atom": 65, "magnetic_order": "antiferromagnetic", "kind_of_order_is_decided_in_this_method": false}, "notes_on_the_results": {"notes": ["Electrons: 960 mₑ in the ab plane and 1200 along c, with a harmonic mean of 1000. Their density-of-states mass, with all bands and valleys, is 38.3 mₑ. At the edge's own wavevector, the next band of its spin lies 0.63 eV higher. Among the states within 0.1 eV of the edge, that vertical distance falls to about 0.62 eV.", "The magnetic cell is twice as large as the crystal's primitive cell. That folds the bands, so the next band can be the same one, brought from another wavevector.", "The remaining notes are on the crystal's structure and ground state.", "The magnetic order is undecided, since the lowest states are too close to rank with confidence."], "on_the_method": {"known_error": "We have no test on magnets or on bands as narrow as its electrons', whose masses depend strongly on the functional and the U, and whose real carriers often hop as small polarons."}}, "run_times": {"this_property": ["r²SCAN+U single point with band energies, 6 runs (18 atoms, 192 k-points, spin-polarised): from 22 s (bands at 1 k-point) to 2.0 min (bands at 320 k-points) on 16 vCPUs (AMD EPYC), summing to 6.8 min.", "BoltzTraP2, band interpolation and Boltzmann transport (18 atoms, 6 bands, 434 irreducible k-points): 6 s on 4 vCPUs (AMD EPYC).", "Together these used 1.8 vCPU-hours."]}}